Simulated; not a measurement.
{"formula": "CaPd2B", "space_group": "P6_222", "property": "relaxed structure and formation energy", "method": {"name": "r²SCAN", "program": "dft", "known_error": "On alloys and other crystals with few anions or none in our tests, it missed measured formation enthalpies by 0.05 eV per atom and volumes by 1.5% on average. Its competing phases and elements may have used any of our builds. Put on one zero, their energies agreed within 0.13 meV per atom in nine of ten, but about one magnetic run in fifty ended in another state."}, "notes": ["A learned potential took the relaxation's first steps, and DFT finished it. No distortion of lower symmetry was looked for, except any that an order of spins or orbitals brings, so the crystal may be unstable against one.", "The hull is built from a list of measured and predicted phases of these elements, in the same method. Most of those were relaxed by a learned potential and then loosely by DFT, which in a few left the potential's cell as it was.", "In our tests the cohesive energies of 22 transition metals missed by 0.4 eV per atom on average, and a compound carries its elements' errors in proportion.", "The states at the Fermi level are averaged over about 0.1 eV.", "The formation energy is relative to fcc Ca, fcc Pd (ferromagnetic in r²SCAN, unlike the real metal; the moments lower that metal by about 10 meV per Pd atom) and α-rhombohedral B.", "Our list of phases has no other structure of this formula, so none was compared."], "values": {"formation_energy_eV_per_atom": -0.574, "energy_above_hull_meV_per_atom": 77, "cohesive_energy_eV_per_atom": 4.69, "band_gap_eV": 0.0, "states_at_fermi_level_per_eV_per_atom": 0.49, "unenhanced_sommerfeld_coefficient_mJ_per_K2_per_mol_of_atoms": 1.16, "density_g_per_cm3": 6.75, "volume_Å3_per_atom": 16.22, "magnetic_order": "none", "dimensions_of_bonding": 3, "is_polar": false, "nearest_neighbours_Å": {"Pd–B": 2.09, "Ca–B": 3.0}, "neighbours": {"Ca": "4 B at 3.00 Å and 10 Pd (4 at 3.03, 4 at 3.05 and 2 at 3.32 Å)", "Pd": "2 B at 2.09 Å (125° apart), 3 Pd (1 at 2.78 and 2 at 2.89 Å) and 5 Ca (2 at 3.03, 2 at 3.05 and 1 at 3.32 Å)", "B": "4 Pd at 2.09 Å and 4 Ca at 3.00 Å"}, "shortest_distances_of_other_pairs_Å": {"Ca–Ca": 3.72}, "lowest_mixture_of_other_formulas": [{"formula": "CaPd2", "space_group": "Fd-3m", "share_of_atoms": 0.429, "formation_energy_eV_per_atom": -0.716, "structure_is_from": "the Materials Project"}, {"formula": "Ca2Pd6B", "space_group": "Fm-3m", "share_of_atoms": 0.321, "formation_energy_eV_per_atom": -0.699, "structure_is_from": "Alexandria"}, {"formula": "CaB6", "space_group": "Pm-3m", "share_of_atoms": 0.25, "formation_energy_eV_per_atom": -0.477, "structure_is_from": "the Materials Project"}], "energy_above_that_mixture_meV_per_atom": 77}, "structure": {"cell": {"a": 5.439, "c": 7.597}, "sites": [["Ca", "3c", 0.5, 0, 0], ["Pd", "6i", 0.1475, 0.295, 0], ["B", "3d", 0.5, 0, 0.5]], "relaxed_in": "r²SCAN", "before_relaxation": {"source": "a calculated one from the Alexandria database", "space_group": "P6_222", "cell": {"a": 5.471, "c": 7.682}, "sites": [["Ca", "3c", 0.5, 0, 0], ["Pd", "6i", 0.1482, 0.2964, 0], ["B", "3d", 0.5, 0, 0.5]]}}, "notes_on_the_results": {"notes": ["No lower state came from starting with parallel or opposed spins."]}, "run_times": {"relaxation_and_ground_state": ["The learned potential PET-MAD, first guess at the structure, which DFT may not use (12 atoms): 11 s on 4 vCPUs (Intel Xeon).", "r²SCAN single point, 9 runs (12 atoms): from 12 s (294 k-points, light settings) to 24 s (567 k-points) on 4 vCPUs, summing to 2.7 min.", "r²SCAN single point, 5 runs (spin-polarised, light settings): from 9 s (12 atoms, 245 k-points) to 37 s (24 atoms, 144 k-points) on 16 vCPUs (AMD EPYC), summing to 2.0 min.", "r²SCAN relaxation (12 atoms, 245 k-points, 5 steps): 8 s on 16 vCPUs (AMD EPYC).", "r²SCAN single point with band energies (12 atoms, 294 k-points, bands at 109 k-points): 14 s on 16 vCPUs (AMD EPYC).", "Together these used 50 vCPU-minutes."]}}